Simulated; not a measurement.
{"formula": "BaAg2AuBr8", "space_group": "P-1", "property": "relaxed structure and formation energy", "method": {"name": "r²SCAN+rVV10", "program": "dft", "known_error": "On compounds with a large volume per atom in our tests, it missed measured formation enthalpies by 0.06 eV per atom and volumes by 1.7% on average. Its competing phases and elements may have used any of our builds. Put on one zero, their energies agreed within 0.13 meV per atom in nine of ten, but about one magnetic run in fifty ended in another state."}, "notes": ["The values with spin–orbit coupling rest on a further run, with no atom moved. All the others leave it out.", "The hull is built from a list of measured and predicted phases of these elements, in the same method. Most of those were relaxed by a learned potential and then loosely by DFT, which in a few left the potential's cell as it was.", "In our tests the cohesive energies of 22 transition metals missed by 0.4 eV per atom on average, and a compound carries its elements' errors in proportion.", "The states at the Fermi level are averaged over about 0.1 eV.", "A label such as Br1 counts that element's sites, in the structure's order.", "Our list of phases has no other structure of this formula, so none was compared."], "caution": "Some of these results are doubtful; see the notes after them.", "values": {"formation_energy_eV_per_atom": -0.805, "energy_above_hull_meV_per_atom": 58, "cohesive_energy_eV_per_atom": 2.82, "band_gap_eV": 0.0, "states_at_fermi_level_per_eV_per_atom": 0.29, "unenhanced_sommerfeld_coefficient_mJ_per_K2_per_mol_of_atoms": 0.68, "density_g_per_cm3": 5.33, "volume_Å3_per_atom": 30.9, "magnetic_order": "none", "formation_energy_with_spin_orbit_eV_per_atom": -0.804, "band_gap_with_spin_orbit_eV": 0.0, "states_at_fermi_level_with_spin_orbit_per_eV_per_atom": 0.29, "dimensions_of_bonding": 3, "is_polar": false, "nearest_neighbours_Å": {"Au–Br": 2.44, "Ag–Br": 2.6, "Ba–Br": 3.35}, "neighbours": {"Ag": "6 Br at 2.60 to 3.06 Å [AgBr₆ octahedron, uneven bonds, angles 77 to 103°]", "Ba": "10 Br at 3.35 to 3.77 Å", "Au": "4 Br (2 at 2.44 and 2 at 2.46 Å) [AuBr₄ square]", "Br1": "3 Ag (1 at 2.65, 1 at 2.70 and 1 at 2.73 Å) and 1 Ba at 3.77 Å", "Br2 and Br3": "1 Au at 2.44 to 2.46 Å, 1 Ag at 3.01 to 3.06 Å (Au–Br–Ag 104 to 127°) and 1 Ba at 3.50 to 3.55 Å", "Br4": "1 Ag at 2.60 Å and 2 Ba at 3.35 and 3.38 Å"}, "shortest_distances_of_other_pairs_Å": {"Ag–Ag": 3.57}, "lowest_mixture_of_other_formulas": [{"formula": "AgAuBr4", "space_group": "C2/c", "share_of_atoms": 0.5, "formation_energy_eV_per_atom": -0.293, "structure_is_by_analogy": true}, {"formula": "BaBr2", "space_group": "Pnma", "share_of_atoms": 0.25, "formation_energy_eV_per_atom": -2.556, "structure_is_from": "the Materials Project"}, {"formula": "Ag3Br4", "space_group": "C2/m", "share_of_atoms": 0.194, "formation_energy_eV_per_atom": -0.397, "structure_is_by_analogy": true}, {"formula": "Br2", "share_of_atoms": 0.056}], "energy_above_that_mixture_meV_per_atom": 58}, "structure": {"cell": {"a": 5.428, "b": 8.874, "c": 8.725, "alpha": 109.37, "beta": 110.06, "gamma": 88.21}, "sites": [["Ag", "2i", 0.2988, 0.6557, 0.5589], ["Ba", "1a", 0, 0, 0], ["Au", "1c", 0, 0.5, 0], ["Br", "2i", 0.1921, 0.3392, 0.4293], ["Br", "2i", 0.2141, 0.745, 0.2422], ["Br", "2i", 0.3857, 0.3513, 0.078], ["Br", "2i", 0.3588, 0.958, 0.7459]], "relaxed_in": "r²SCAN+rVV10", "before_relaxation": {"source": "a calculated one from the Alexandria database", "space_group": "P-1", "cell": {"a": 5.434, "b": 9.142, "c": 10.438, "alpha": 107.69, "beta": 104.68, "gamma": 91.06}, "sites": [["Ag", "2i", 0.3073, 0.6516, 0.6043], ["Ba", "1a", 0, 0, 0], ["Au", "1c", 0, 0.5, 0], ["Br", "2i", 0.2146, 0.3656, 0.4408], ["Br", "2i", 0.2215, 0.7458, 0.1754], ["Br", "2i", 0.3366, 0.3509, 0.0935], ["Br", "2i", 0.3718, 0.929, 0.7793]]}}, "notes_on_the_results": {"notes": ["DFT reaches this structure both by itself and after a learned potential has taken the relaxation's first steps. No distortion of lower symmetry was looked for, except any that an order of spins or orbitals brings, so the crystal may be unstable against one.", "The crystal's relaxation moved far from the starting structure.", "Through its 6 Br, Ag shares a face with 1 Ba, edges with 2 Ag and 1 Ba, and corners with 2 Ag (Ag–Br–Ag 176°), 2 Ba and 2 Au. Through its 10 Br, Ba shares faces with 2 Ag, edges with 2 Ag, 2 Ba and 2 Au, and corners with 4 Ag. Through its 4 Br, Au shares edges with 2 Ba, and corners with 4 Ag.", "The formation energy is relative to fcc Ag, bcc Ba, fcc Au and solid Br₂.", "No lower state came from starting with parallel or opposed spins.", "Its Fermi level lies about 0.3 eV below a gap of about 0.3 eV, with 1 hole between them for every 12 atoms.", "In our runs, under 1% of the halogen-rich crystals that began from a measured structure were metals without moments. So the real crystal may distort, split its valences or take moments, and have a gap, though HSE06 seldom opened one in such a metal's own structure."]}, "run_times": {"relaxation_and_ground_state": ["The learned potential PET-MAD, first guess at the structure, which DFT may not use (12 atoms): 8 s on 4 vCPUs (AMD EPYC).", "r²SCAN+rVV10 single point, 13 runs: from 7 s (12 atoms, 96 k-points, light settings) to 34 s (12 atoms, 96 k-points, spin-polarised, light settings) on 16 vCPUs, summing to 3.3 min.", "r²SCAN+rVV10 relaxation, 3 runs (12 atoms): from 7 s (45 k-points, 2 steps) to 23 s (120 k-points, 6 steps) on 16 vCPUs, summing to 45 s.", "r²SCAN+rVV10 single point with band energies (12 atoms, 140 k-points, bands at 370 k-points): 17 s on 16 vCPUs (AMD EPYC).", "r²SCAN+rVV10 single point with density of states (12 atoms, 72 k-points, 576-point k-mesh for the density of states): 19 s on 16 vCPUs (Intel Xeon).", "r²SCAN+rVV10+SOC single point with density of states (12 atoms, 72 k-points, 576-point k-mesh for the density of states): 81 s on 16 vCPUs (Intel Xeon).", "Together these used 96 vCPU-minutes."]}}